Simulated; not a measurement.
{"formula": "BaGe4O9", "space_group": "P321", "property": "infrared spectrum", "method": {"name": "r²SCAN, from the harmonic vibrations at Γ and the Born charges", "program": "dft", "known_error": "In our tests of r²SCAN on 200 measured infrared and Raman lines of 41 crystals, half of the frequencies were within 1.6% and nine in ten within 7%, soft ones worst, but no intensity was compared with a measurement."}, "notes": ["By symmetry, the optical modes are 19A1, seen in Raman spectra alone; 22A2, seen in infrared spectra alone; and 41E, seen in both Raman and infrared spectra.", "Only a few kinds of bond are examined in naming a mode's motion, so it may also stretch others.", "The lines are at their harmonic, transverse frequencies. Stability away from Γ wasn't calculated. Intensities are areas, averaged over directions and for a mole of the formula as it's written. A relative one has the largest as 100, and is null where symmetry forbids the line. Brackets give the direction of the field that is absorbed. Only the main shares of the kinetic energy are given.", "The remaining notes are on the crystal's structure and ground state.", "The gap in r²SCAN is typically 20 to 30% too narrow, by our tests."], "caution": "Some of these results are doubtful; see the notes after them.", "values": {"infrared_active_lines": 63, "strongest_line_cm-1": 559, "its_intensity_km_per_mol": 1474, "total_intensity_km_per_mol": 8813, "highest_polar_longitudinal_frequency_cm-1": 901, "lines": [{"frequency_cm-1": 52, "symmetry": "E (⊥ c)", "relative_intensity": 0, "raman_active": true, "kinetic_energy": "Ba 98%"}, {"frequency_cm-1": 54, "symmetry": "A2 (∥ c)", "relative_intensity": 3, "raman_active": false, "kinetic_energy": "Ba 66%, Ge 21%"}, {"frequency_cm-1": 73, "symmetry": "A2 (∥ c)", "relative_intensity": 0, "raman_active": false, "kinetic_energy": "O 44%, Ge 40%, Ba 16%"}, {"frequency_cm-1": 77, "symmetry": "E (⊥ c)", "relative_intensity": 0, "raman_active": true, "kinetic_energy": "Ge 45%, Ba 37%, O 18%"}, {"frequency_cm-1": 84, "symmetry": "A1", "relative_intensity": null, "raman_active": true, "kinetic_energy": "O 49%, Ge 48%"}, {"frequency_cm-1": 89, "symmetry": "A1", "relative_intensity": null, "raman_active": true, "kinetic_energy": "Ba 48%, Ge 36%, O 16%"}, {"frequency_cm-1": 89, "symmetry": "E (⊥ c)", "relative_intensity": 0, "raman_active": true, "kinetic_energy": "Ge 49%, Ba 32%, O 19%"}, {"frequency_cm-1": 94, "symmetry": "A2 (∥ c)", "relative_intensity": 2, "raman_active": false, "kinetic_energy": "Ba 69%, Ge 21%"}, {"frequency_cm-1": 107, "symmetry": "E (⊥ c)", "relative_intensity": 6, "raman_active": true, "kinetic_energy": "Ba 60%, Ge 25%"}, {"frequency_cm-1": 118, "symmetry": "E (⊥ c)", "relative_intensity": 0, "raman_active": true, "kinetic_energy": "Ge 35%, Ba 33%, O 32%"}, {"frequency_cm-1": 121, "symmetry": "A2 (∥ c)", "relative_intensity": 1, "raman_active": false, "kinetic_energy": "O 62%, Ge 38%"}, {"frequency_cm-1": 128, "symmetry": "A1", "relative_intensity": null, "raman_active": true, "kinetic_energy": "Ba 46%, O 29%, Ge 25%"}, {"frequency_cm-1": 134, "symmetry": "A2 (∥ c)", "relative_intensity": 0, "raman_active": false, "kinetic_energy": "Ge 42%, O 37%, Ba 21%"}, {"frequency_cm-1": 143, "symmetry": "E (⊥ c)", "relative_intensity": 1, "raman_active": true, "kinetic_energy": "Ge 54%, O 45%"}, {"frequency_cm-1": 153, "symmetry": "E (⊥ c)", "relative_intensity": 3, "raman_active": true, "kinetic_energy": "Ge 51%, O 48%"}, {"frequency_cm-1": 160, "symmetry": "E (⊥ c)", "relative_intensity": 1, "raman_active": true, "kinetic_energy": "O 47%, Ge 47%"}, {"frequency_cm-1": 167, "symmetry": "A1", "relative_intensity": null, "raman_active": true, "kinetic_energy": "O 59%, Ge 40%"}, {"frequency_cm-1": 172, "symmetry": "E (⊥ c)", "relative_intensity": 2, "raman_active": true, "kinetic_energy": "Ge 51%, O 48%"}, {"frequency_cm-1": 173, "symmetry": "A2 (∥ c)", "relative_intensity": 0, "raman_active": false, "kinetic_energy": "Ge 74%, O 26%"}, {"frequency_cm-1": 181, "symmetry": "E (⊥ c)", "relative_intensity": 7, "raman_active": true, "kinetic_energy": "O 72%, Ge 27%"}, {"frequency_cm-1": 191, "symmetry": "E (⊥ c)", "relative_intensity": 0, "raman_active": true, "kinetic_energy": "Ge 52%, O 48%"}, {"frequency_cm-1": 198, "symmetry": "E (⊥ c)", "relative_intensity": 2, "raman_active": true, "kinetic_energy": "O 50%, Ge 49%"}, {"frequency_cm-1": 199, "symmetry": "A2 (∥ c)", "relative_intensity": 7, "raman_active": false, "kinetic_energy": "O 75%, Ge 23%"}, {"frequency_cm-1": 203, "symmetry": "A1", "relative_intensity": null, "raman_active": true, "kinetic_energy": "Ge 56%, O 42%"}, {"frequency_cm-1": 209, "symmetry": "A2 (∥ c)", "relative_intensity": 0, "raman_active": false, "kinetic_energy": "O 54%, Ge 46%"}, {"frequency_cm-1": 217, "symmetry": "E (⊥ c)", "relative_intensity": 9, "raman_active": true, "kinetic_energy": "O 70%, Ge 29%"}, {"frequency_cm-1": 220, "symmetry": "E (⊥ c)", "relative_intensity": 16, "raman_active": true, "kinetic_energy": "Ge 51%, O 48%"}, {"frequency_cm-1": 245, "symmetry": "E (⊥ c)", "relative_intensity": 6, "raman_active": true, "kinetic_energy": "O 61%, Ge 39%"}, {"frequency_cm-1": 250, "symmetry": "A2 (∥ c)", "relative_intensity": 0, "raman_active": false, "kinetic_energy": "O 66%, Ge 34%"}, {"frequency_cm-1": 258, "symmetry": "E (⊥ c)", "relative_intensity": 16, "raman_active": true, "kinetic_energy": "Ge 50%, O 49%"}, {"frequency_cm-1": 259, "symmetry": "A1", "relative_intensity": null, "raman_active": true, "kinetic_energy": "O 70%, Ge 30%"}, {"frequency_cm-1": 285, "symmetry": "A2 (∥ c)", "relative_intensity": 33, "raman_active": false, "kinetic_energy": "O 69%, Ge 31%"}, {"frequency_cm-1": 288, "symmetry": "A1", "relative_intensity": null, "raman_active": true, "kinetic_energy": "O 60%, Ge 40%"}, {"frequency_cm-1": 297, "symmetry": "E (⊥ c)", "relative_intensity": 0, "raman_active": true, "kinetic_energy": "O 53%, Ge 47%"}, {"frequency_cm-1": 306, "symmetry": "E (⊥ c)", "relative_intensity": 1, "raman_active": true, "kinetic_energy": "O 66%, Ge 34%"}, {"frequency_cm-1": 318, "symmetry": "E (⊥ c)", "relative_intensity": 0, "raman_active": true, "kinetic_energy": "O 53%, Ge 47%"}, {"frequency_cm-1": 337, "symmetry": "A2 (∥ c)", "relative_intensity": 5, "raman_active": false, "kinetic_energy": "Ge 75%, O 24%"}, {"frequency_cm-1": 344, "symmetry": "E (⊥ c)", "relative_intensity": 19, "raman_active": true, "kinetic_energy": "O 68%, Ge 32%"}, {"frequency_cm-1": 344, "symmetry": "A1", "relative_intensity": null, "raman_active": true, "kinetic_energy": "Ge 74%, O 26%"}, {"frequency_cm-1": 349, "symmetry": "E (⊥ c)", "relative_intensity": 17, "raman_active": true, "kinetic_energy": "O 50%, Ge 50%"}, {"frequency_cm-1": 350, "symmetry": "A2 (∥ c)", "relative_intensity": 7, "raman_active": false, "kinetic_energy": "Ge 65%, O 35%"}, {"frequency_cm-1": 352, "symmetry": "E (⊥ c)", "relative_intensity": 2, "raman_active": true, "kinetic_energy": "O 68%, Ge 32%"}, {"frequency_cm-1": 375, "symmetry": "A2 (∥ c)", "relative_intensity": 0, "raman_active": false, "kinetic_energy": "O 86%"}, {"frequency_cm-1": 378, "symmetry": "E (⊥ c)", "relative_intensity": 0, "raman_active": true, "kinetic_energy": "O 79%, Ge 20%"}, {"frequency_cm-1": 389, "symmetry": "A1", "relative_intensity": null, "raman_active": true, "kinetic_energy": "O 82%, Ge 18%"}, {"frequency_cm-1": 418, "symmetry": "A1", "relative_intensity": null, "raman_active": true, "kinetic_energy": "O 65%, Ge 35%"}, {"frequency_cm-1": 445, "symmetry": "E (⊥ c)", "relative_intensity": 2, "raman_active": true, "kinetic_energy": "O 98%", "motion": "stretches Ge–O"}, {"frequency_cm-1": 476, "symmetry": "E (⊥ c)", "relative_intensity": 0, "raman_active": true, "kinetic_energy": "O 96%"}, {"frequency_cm-1": 480, "symmetry": "E (⊥ c)", "relative_intensity": 1, "raman_active": true, "kinetic_energy": "O 93%"}, {"frequency_cm-1": 497, "symmetry": "E (⊥ c)", "relative_intensity": 13, "raman_active": true, "kinetic_energy": "O 80%, Ge 20%", "motion": "stretches Ge–O"}, {"frequency_cm-1": 512, "symmetry": "E (⊥ c)", "relative_intensity": 5, "raman_active": true, "kinetic_energy": "O 84%, Ge 16%", "motion": "stretches Ge–O"}, {"frequency_cm-1": 517, "symmetry": "A1", "relative_intensity": null, "raman_active": true, "kinetic_energy": "O 81%, Ge 19%"}, {"frequency_cm-1": 526, "symmetry": "E (⊥ c)", "relative_intensity": 3, "raman_active": true, "kinetic_energy": "O 79%, Ge 21%", "motion": "stretches Ge–O"}, {"frequency_cm-1": 527, "symmetry": "A2 (∥ c)", "relative_intensity": 3, "raman_active": false, "kinetic_energy": "O 84%, Ge 16%", "motion": "stretches Ge–O"}, {"frequency_cm-1": 532, "symmetry": "A2 (∥ c)", "relative_intensity": 8, "raman_active": false, "kinetic_energy": "O 82%, Ge 18%"}, {"frequency_cm-1": 539, "symmetry": "A1", "relative_intensity": null, "raman_active": true, "kinetic_energy": "O 84%, Ge 16%"}, {"frequency_cm-1": 543, "symmetry": "A2 (∥ c)", "relative_intensity": 4, "raman_active": false, "kinetic_energy": "O 82%, Ge 18%", "motion": "stretches Ge–O"}, {"frequency_cm-1": 545, "symmetry": "E (⊥ c)", "relative_intensity": 7, "raman_active": true, "kinetic_energy": "O 83%, Ge 17%", "motion": "stretches Ge–O"}, {"frequency_cm-1": 545, "symmetry": "A1", "relative_intensity": null, "raman_active": true, "kinetic_energy": "O 97%"}, {"frequency_cm-1": 553, "symmetry": "A1", "relative_intensity": null, "raman_active": true, "kinetic_energy": "O 97%"}, {"frequency_cm-1": 559, "symmetry": "E (⊥ c)", "relative_intensity": 100, "raman_active": true, "kinetic_energy": "O 68%, Ge 32%", "motion": "stretches Ge–O"}, {"frequency_cm-1": 560, "symmetry": "A2 (∥ c)", "relative_intensity": 0, "raman_active": false, "kinetic_energy": "O 83%, Ge 17%"}, {"frequency_cm-1": 571, "symmetry": "A1", "relative_intensity": null, "raman_active": true, "kinetic_energy": "O 77%, Ge 23%", "motion": "stretches Ge–O"}, {"frequency_cm-1": 616, "symmetry": "E (⊥ c)", "relative_intensity": 10, "raman_active": true, "kinetic_energy": "O 78%, Ge 22%", "motion": "stretches Ge–O"}, {"frequency_cm-1": 705, "symmetry": "E (⊥ c)", "relative_intensity": 35, "raman_active": true, "kinetic_energy": "O 87%", "motion": "stretches Ge–O"}, {"frequency_cm-1": 723, "symmetry": "A2 (∥ c)", "relative_intensity": 37, "raman_active": false, "kinetic_energy": "O 81%, Ge 19%", "motion": "stretches Ge–O"}, {"frequency_cm-1": 730, "symmetry": "E (⊥ c)", "relative_intensity": 93, "raman_active": true, "kinetic_energy": "O 89%", "motion": "stretches Ge–O"}, {"frequency_cm-1": 740, "symmetry": "A2 (∥ c)", "relative_intensity": 49, "raman_active": false, "kinetic_energy": "O 87%", "motion": "stretches Ge–O"}, {"frequency_cm-1": 767, "symmetry": "A1", "relative_intensity": null, "raman_active": true, "kinetic_energy": "O 85%, Ge 15%", "motion": "stretches Ge–O"}, {"frequency_cm-1": 769, "symmetry": "E (⊥ c)", "relative_intensity": 1, "raman_active": true, "kinetic_energy": "O 90%", "motion": "stretches Ge–O"}, {"frequency_cm-1": 783, "symmetry": "E (⊥ c)", "relative_intensity": 3, "raman_active": true, "kinetic_energy": "O 86%", "motion": "stretches Ge–O"}, {"frequency_cm-1": 800, "symmetry": "A2 (∥ c)", "relative_intensity": 25, "raman_active": false, "kinetic_energy": "O 90%", "motion": "stretches Ge–O"}, {"frequency_cm-1": 804, "symmetry": "E (⊥ c)", "relative_intensity": 5, "raman_active": true, "kinetic_energy": "O 92%", "motion": "stretches Ge–O"}, {"frequency_cm-1": 807, "symmetry": "A1", "relative_intensity": null, "raman_active": true, "kinetic_energy": "O 94%", "motion": "stretches Ge–O"}, {"frequency_cm-1": 808, "symmetry": "E (⊥ c)", "relative_intensity": 4, "raman_active": true, "kinetic_energy": "O 88%", "motion": "stretches Ge–O"}, {"frequency_cm-1": 830, "symmetry": "E (⊥ c)", "relative_intensity": 5, "raman_active": true, "kinetic_energy": "O 89%", "motion": "stretches Ge–O"}, {"frequency_cm-1": 844, "symmetry": "E (⊥ c)", "relative_intensity": 6, "raman_active": true, "kinetic_energy": "O 94%", "motion": "stretches Ge–O"}, {"frequency_cm-1": 854, "symmetry": "A1", "relative_intensity": null, "raman_active": true, "kinetic_energy": "O 90%", "motion": "stretches Ge–O"}, {"frequency_cm-1": 855, "symmetry": "A2 (∥ c)", "relative_intensity": 2, "raman_active": false, "kinetic_energy": "O 92%", "motion": "stretches Ge–O"}, {"frequency_cm-1": 865, "symmetry": "A1", "relative_intensity": null, "raman_active": true, "kinetic_energy": "O 95%", "motion": "stretches Ge–O"}, {"frequency_cm-1": 891, "symmetry": "E (⊥ c)", "relative_intensity": 7, "raman_active": true, "kinetic_energy": "O 94%", "motion": "stretches Ge–O"}, {"frequency_cm-1": 901, "symmetry": "A2 (∥ c)", "relative_intensity": 0, "raman_active": false, "kinetic_energy": "O 94%", "motion": "stretches Ge–O"}]}, "structure": {"cell": {"a": 11.649, "c": 4.755}, "sites": [["Ba", "3e", 0.332, 0, 0], ["Ge", "1a", 0, 0, 0], ["Ge", "2d", "1/3", "2/3", 0.1011], ["Ge", "3f", 0.821, 0, 0.5], ["Ge", "6g", 0.1498, 0.6625, 0.5916], ["O", "3f", 0.5179, 0, 0.5], ["O", "6g", 0.0636, 0.1519, 0.2352], ["O", "6g", 0.1115, 0.7868, 0.6916], ["O", "6g", 0.182, 0.5885, 0.8753], ["O", "6g", 0.2501, 0.5137, 0.3256]], "relaxed_in": "r²SCAN", "starting_structure": "a calculated one from the Materials Project"}, "ground_state": {"method": "r²SCAN", "program": "dft", "energy_above_hull_meV_per_atom": 0, "magnetic_order": "none"}, "notes_on_the_results": {"notes": ["The second strongest line, at 730 cm⁻¹, is 93% as strong as the strongest, so a small error could make them change places.", "The Born charges, as means over directions and each element's atoms, are 2.80 for Ba, 3.57 for Ge and −1.90 for O. A line's dipole needn't follow from the mean Born charges, since their principal values run from 2.95 to 4.89 for Ge and from −2.88 to −1.08 for O.", "The remaining notes are on the crystal's structure and ground state.", "The crystal's relaxation began in space group P3 with 42 atoms in the primitive cell, and ended within 0.03 Å of the higher symmetry of space group P321."]}, "run_times": {"this_property": ["r²SCAN DFPT Γ-point phonons, permittivity and Born charges with their ground state (42 atoms, 20 k-points, further k-points of its own for the field's response): 5.1 min on 16 vCPUs (AMD EPYC)."]}}